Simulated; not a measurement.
{"series": "MoOCl4* + Si* → MoOCl3* + SiCl* on Mo(321)", "what_changes": "the layer that covers the face", "about": "These values are gathered from the members' own records, and the series may have further members that aren't given here. A pair of members is compared in the methods that have both. The methods disagree on it if two put it in opposite orders, each by more than any stated margin, and it's otherwise too close to tell if one is within that margin. Signs are counted likewise. A percentage is null where the mean size is within the margin. Agreement between methods doesn't show that they're right.", "quantities": [{"quantity": "the top above the reactants, in eV", "methods_and_checks": ["Plane-wave PAW DFT. rev-vdW-DF2 made the structures and vibrations, from starts that learned potentials proposed, and r²SCAN+rVV10, optB88-vdW and RPBE are single points on those structures. optB88-vdW is close kin to rev-vdW-DF2, so their agreement shows little. RPBE has no dispersion, so it binds large fragments too weakly, to the slab and to each other. A star marks what is adsorbed. Energies are electronic, with no zero-point energy unless they say so. PET-MAD ran with D3 dispersion. A covered cell keeps its whole layer, and no barrier to getting through that is counted. Against 15 barriers of small molecules on Ru, Rh, Ir and NiAl, derived from measurements (three are those of functionals that match molecular beams, one of them RPBE), the mean absolute error was 0.41 eV (46% of the mean size) in rev-vdW-DF2, 0.50 (55%) in r²SCAN+rVV10, 0.35 (39%) in optB88-vdW and 0.16 (18%) in RPBE. On average rev-vdW-DF2 put the 7 from the gas 0.56 eV (77%) too low, the 5 splittings on the surface 0.29 eV (31%) too low and the 3 recombinations 0.28 eV (22%) too high. In rev-vdW-DF2, 29 differences between them of over 0.2 eV (0.87 on average) were 58% off, and 86% had the right sign. So rev-vdW-DF2 missed our pass mark (0.2 eV and 25%, with differences under 50% off and 85% right in sign). RPBE met it. Trends between faces are barely tested. No measured case had a halogen, a precursor or a large ligand, or was on Mo or a silicide. That check is of clean faces. Among spectators only two values were checked, water's binding among O on Ru and CO's barrier to burning among O on Rh (with 0.44 of a layer, against the measured 0.5), and the mean absolute error was 0.18 eV (20% of the mean size) in rev-vdW-DF2, 0.33 (37%) in r²SCAN+rVV10, 0.18 (21%) in optB88-vdW and 0.27 (30%) in RPBE. These are too few for a pass."], "members": [{"member": "none", "note": "On the lowest proposed path DFT couldn't converge this step's saddle, so the barrier is only an estimate, which may be too high or too low.", "rev-vdW-DF2": 0.24, "r²SCAN+rVV10": 0.3, "optB88-vdW": 0.28, "RPBE": 0.39}, {"member": "Si*, 6 in the cell, or 5.4 a nm²", "note": "On the lowest proposed path DFT couldn't converge this step's saddle, so the barrier is only an estimate, which may be too high or too low. Its own record lists doubts.", "rev-vdW-DF2": -0.02, "r²SCAN+rVV10": 0.04, "optB88-vdW": -0.02, "RPBE": 0.02}], "agreement": {"margin": 0.05, "all methods but RPBE": {"on_each_member's_sign": {"agree": 1, "disagree": 0, "too_close_to_tell": 1}, "on_each_pair's_order": {"agree": 1, "disagree": 0}}, "all methods": {"on_each_member's_sign": {"agree": 1, "disagree": 0, "too_close_to_tell": 1}, "on_each_pair's_order": {"agree": 1, "disagree": 0}}, "r²SCAN+rVV10 against rev-vdW-DF2": {"on_each_member's_sign": {"agree": 1, "disagree": 0, "too_close_to_tell": 1}, "on_each_pair's_order": {"agree": 1, "disagree": 0}, "mean_difference": 0.06, "mean_absolute_difference_as_percent_of_the_mean_size": 46.2, "mean_absolute_difference_in_changes_between_members_as_percent_of_their_mean_size": 0.0}, "optB88-vdW against rev-vdW-DF2": {"on_each_member's_sign": {"agree": 1, "disagree": 0, "too_close_to_tell": 1}, "on_each_pair's_order": {"agree": 1, "disagree": 0}, "mean_difference": 0.02, "mean_absolute_difference_as_percent_of_the_mean_size": 15.4, "mean_absolute_difference_in_changes_between_members_as_percent_of_their_mean_size": 15.4}, "RPBE against rev-vdW-DF2": {"on_each_member's_sign": {"agree": 1, "disagree": 0, "too_close_to_tell": 1}, "on_each_pair's_order": {"agree": 1, "disagree": 0}, "mean_difference": 0.095, "mean_absolute_difference_as_percent_of_the_mean_size": 73.1, "mean_absolute_difference_in_changes_between_members_as_percent_of_their_mean_size": 42.3}}}]}